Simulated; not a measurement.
{"formula": "VFeIrAl", "space_group": "F-43m", "property": "magnetic ground state among collinear orders", "method": {"name": "r²SCAN", "program": "dft", "known_error": "On metals of V to Ni other than oxides and halides in our tests, it told rightly whether a magnet has a net moment or is an antiferromagnet in 82 of 96, made strong magnets' net moments 14% too large on average, and gave moments to 13 of 22 that have no magnetic order. Its competing phases and elements may have used any of our builds. Put on one zero, their energies agreed within 0.13 meV per atom in nine of ten, but about one magnetic run in fifty ended in another state."}, "notes": ["The moments are spins alone, and a site's is that within a sphere whose radius is about 0.4 of its atom's shortest bond.", "The values with spin–orbit coupling rest on a further run, with no atom moved and the spins started along c. All the others leave it out.", "r²SCAN puts the magnetic metals Cr, Fe and Co too low in energy beside many of their compounds, so one that has been made can seem unstable, most of all where that element is among its competing phases.", "Plain r²SCAN's moments in the antiferromagnetic metals that we tested were about right where the measured ones are large, but 1 to 2 μB too high where those are about 2 μB or less. Plain r²SCAN also gives moments, small or large, to many metals that have no magnetic order."], "caution": "Some of these results are doubtful; see the notes after them.", "values": {"magnetic_order": "antiferromagnetic", "kind_of_order_is_decided_in_this_method": true, "net_moment_μB_per_formula_unit": 0.0, "site_moments_μB": {"Fe": [2.21, -2.21], "Ir": [0.09, -0.09]}, "with_spin_orbit": {"sizes_of_spin_moments_μB": {"Fe": 2.21}}, "without_it_on_the_same_k_points": {"sizes_of_spin_moments_μB": {"Fe": 2.21}}, "list_of_orders": [{"order": "the ground state's order (spins opposed in 2/3 of the Fe–Fe pairs at 4.18 Å and none at 5.91 Å)", "energy_meV_per_magnetic_atom": -137}, {"order": "spins opposed in 2/3 of the Fe–Fe pairs at 4.18 Å and 1/3 at 5.91 Å", "energy_meV_per_magnetic_atom": -96}, {"order": "parallel spins on Fe with V opposed (1.6 μB on Fe)", "energy_meV_per_magnetic_atom": 0}, {"order": "spins opposed in half of the Fe–Fe pairs at 4.18 Å and all at 5.91 Å", "energy_meV_per_magnetic_atom": 54}]}, "structure": {"cell": {"a": 5.926}, "sites": [["V", "4a", 0, 0, 0], ["Fe", "4c", 0.25, 0.25, 0.25], ["Ir", "4d", 0.75, 0.75, 0.75], ["Al", "4b", 0.5, 0.5, 0.5]], "relaxed_in": "r²SCAN", "starting_structure": "a calculated one from the Open Quantum Materials Database"}, "ground_state": {"method": "r²SCAN", "program": "dft", "energy_above_hull_meV_per_atom": 36}, "notes_on_the_results": {"notes": ["By their coarse meshes of k-points, the list's energies can be several meV off.", "Spins are opposed in 2/3 of the Fe–Fe pairs at 4.19 Å and in none at 5.93 Å. The spins form alternating (100) layers, 3.0 Å apart.", "This is the lowest state found from ten collinear starts. The list's distances and energies, per Fe, are from rougher runs with fewer k-points, on the structure relaxed from parallel spins. With the two compared states relaxed and with the full k-points, this state lies 140 meV per Fe below the state whose large Fe spins are parallel. The list leaves out the state without moments, which lies at +396.", "In its magnetic order, a distortion strains the crystal by up to 1.1%, which is averaged out in the structure that is given."]}}